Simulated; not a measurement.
{"what": "the N 1s, Al 2p, Ga 2p and O 1s XPS lines at a defect", "defect": "a vacancy of O", "passivant": "N", "place": "1.0 Å into the amorphous InGaZn₄O₇ from interface 1, amorphous InGaZn₄O₇ under amorphous Al₂O₃", "stack": "amorphous Al₂O₃ on amorphous InGaZn₄O₇", "series": ["XPS lines: N at the O vacancy of amorphous InGaZn₄O₇ in a stack of amorphous Al₂O₃ on amorphous InGaZn₄O₇, by its depth at interface 1, amorphous InGaZn₄O₇ under amorphous Al₂O₃"], "model": "The clean cell has 273 atoms and is 11.0 × 11.0 Å in the plane. It repeats 14 Å of amorphous InGaZn₄O₇ and 11 Å of amorphous Al₂O₃, with no vacuum. The periodic stack has 14 Å of amorphous InGaZn₄O₇ and 11 Å of amorphous Al₂O₃, with two abrupt interfaces and no hydrogen. Both glasses were melted and quenched together, with walls to keep their cations from mixing, on the learned potential NEP89, and then annealed on the learned potential PET-MAD, while a restraint kept the layers from polarising along the normal. This one was chosen from 10 that r²SCAN relaxed, by their energies, gaps, built-in fields and odd coordinations. r²SCAN aged it by keeping whichever of 490 local disturbances lowered it, and relaxed its atoms and its period at a fixed area. The disorder of so small a cell leaves a built-in field of about 0.6 V/nm in the amorphous Al₂O₃, in r²SCAN. It is one model of many possible local structures.", "method": "XPS binding energies by ΔSCF in VASP 6.6.1, with plane waves to 420 eV and PAW potentials, in the screened hybrid HSE06, the meta-GGA r²SCAN and the GGA PBEsol, each self-consistent. A binding energy is the total energy with one core electron taken from one atom, less the ground state's, with the atoms held. The valence electrons relax about the hole. The hole is spherical and has no spin, and the other core electrons are frozen, so there are no multiplets, spin–orbit splittings, satellites or widths. The structures were relaxed beforehand in our DFT code's HSE06. The runs have the one k-point (¼, ¼, ¼). The electron leaves the cell, and the hole's periodic images are removed by this study's own solution of Komsa and Pasquarello's model, with the layers' calculated optical permittivities. That leaves a lone hole at its nearest interface, with the thick layer on each side going on for ever, and with any layer of under 8.5 Å between them as it is. No layer has free carriers. The defect has the lowest form that a search found near its site, from starts that were built by rule or proposed by learned potentials. It's named as it was built, and its bonds show what it became. Only a few of the added and near atoms have a hole. Most near ones were picked for a bond to an added atom or for the largest change of their potential in our DFT code, so they aren't typical. Each charge has the spin that a search for lower electronic states found in our DFT code, and keeps it with the hole. Of the charges that stayed at the defect, those given are up to three that HSE06 has lowest as the Fermi level crosses the upper half of the gap of amorphous InGaZn₄O₇, with the one at its top, and the neutral one of a bare O vacancy. None under −4 was tried, and those over +4 only for some impurities and added protons. The defect's own images are removed by that model too, with static permittivities, and its cell is lined up with the clean stack at the far atoms. The PAW files are Al_GW, Ga_d, In_d, N, O and Zn. VASP's warning from BRMIX comes once, as a charged cell's run starts from neutral atoms' densities, and is harmless there. Where mixing didn't settle, a run went on by direct minimisation, and any error from FEXCP is that first try's.", "known_errors": "Against measurements, this study's HSE06 values (r²SCAN's at metals) were off on average by 0.32 eV (28.4%) in 55 shifts of atoms at interfaces or defects (with the right sign in 50 of the 51 of 0.3 eV or more), 0.33 eV (12.1%) in 16 shifts between layers (with the right sign in 16 of the 16 of 0.3 eV or more) and 0.42 eV (42% of a typical shift of 1 eV) in 38 lines counted from another element's or from a metal's Fermi level. Our marks are 25% with nine right signs in ten for each of the first two groups, and 0.5 eV for the third. By those, the first misses. Without GeO₂'s values, whose miss led us to change Ge's PAW file, the first group was 0.29 eV (26.6%) off, and the first misses. 49 more measured values have no calculated one. A measured peak's assignment to a bonding is itself often inferred, and some were measured on another shell, as Ga's and Ge's 3d. Of the shifts in the first two groups, Ga's 6 were 0.39 eV (55%) off, too small; O's 12 were 0.50 eV (32.1%) off. As a test of the frozen core, HSE06's shifts between gas molecules were set against all-electron ΔSCF in PySCF: N 1s was, on average over 5 shifts, 0.07 eV (2%) off; Al 2p was, on average over 2 shifts, 0.15 eV (12%) off; Ga 2p was, on average over 2 shifts, 0.08 eV (5%) too large; O 1s was, on average over 15 shifts, 0.02 eV (1%) off. In r²SCAN, a cell of twice the area moved six shifts in three clean stacks by up to 0.04 eV (4% of a shift of 1 eV), and a 4 × 4 mesh of k-points by up to 0.01. A shift between two layers includes this model's interface dipole. Its error can only be judged from the band offsets, which have the functional's own error too. Over this study's defects the size checks average 0.02, 0.03 and 0.07 eV at charges 0, ±1 and ±2 (about 9, 3 and 6% of the initial-state changes), though far-reaching forms have none. At ±3 and ±4, where few have one, the correction for the defect's images averages 0.4 eV (25%). No higher charge has one, so those are the least sure. ", "notes": ["With the defect in charge +2, 9 bonds beyond the defect's own atoms have formed or broken, so the changes include a rearrangement of the stack.", "An unpaired electron splits the lines of the atoms that it lies on, and the values are of the mean.", "No value is given where it wasn't run, as r²SCAN's hole had drawn electrons into an empty level. That is so in HSE06 for N274 in charge +2.", "No value is given where the hole pulls an empty level under the filled ones, and draws electrons into it, which sudden photoemission need not do. That is so in r²SCAN and PBEsol for N274 in charge +2."], "conventions": "A shift is positive where the binding energy is higher, and counts from a layer's mean line in the clean stack: Al 2p and O 1s from that of the amorphous Al₂O₃ and Ga 2p and O 1s from that of the amorphous InGaZn₄O₇. A mean line is that of the layer's regular inner atoms, with their mean initial state and the mean screening of up to three of them. A shift's initial-state part is that of the core's Kohn–Sham level in the ground state, and its final-state part is the rest, which comes from how the hole is screened. Where both layers have an element, each atom's shift counts from the layer in which it lies. No shift between the two layers is given, since this model's interface dipole is probably far from a real stack's. Each binding energy is calculated as a difference from the same line in a gas, and put on an absolute scale by the measured N 1s at 405.56 eV in NH₃ (as given in Huang, J. Chem. Theory Comput., 20, 7990, 2024), Al 2p at 79.33 eV in Al(C₅H₇O₂)₃ (as given in Schaaf, Lawrence Berkeley Laboratory preprint LBL-4176, 1975, on an old scale that is probably about 0.2 eV low) and O 1s at 539.9 eV in H₂O (as given in Huang, J. Chem. Theory Comput., 20, 7990, 2024). A shift uses no measured value. The valence edge of amorphous InGaZn₄O₇ is its bulk's, at the layer's middle in the clean stack, in each functional's own bands, and a crystal's includes spin–orbit coupling. Its distance from this cell's last filled level is our DFT code's, with r²SCAN's for PBEsol. A measurement from the Fermi level is higher by that level's height over the edge. An IAO charge is an atom's charge in our DFT code's intrinsic atomic orbitals, in HSE06, without the hole. Atoms keep their numbers in the clean stack. A depth counts from the plane that divides two layers, which an interface's own atoms can lie on either side of. Interface 1 is amorphous InGaZn₄O₇ under amorphous Al₂O₃. Interface 2 is amorphous InGaZn₄O₇ over amorphous Al₂O₃. Added atoms follow the last. A change is an atom's binding energy with the defect, less its own in the clean stack. Places in Å count from the defect's centre, with z across the layers. In the model of the images the defect is three Gaussian charges of either sign, at that centre and 4 Å above and below it, which add up to its own and are fitted to the far atoms' levels.", "mean_lines_of_the_clean_stack": [{"line": "Ga 2p", "layer": "amorphous InGaZn₄O₇", "inner_atoms": 6, "of_which_a_hole_counts_in_the_mean": 3, "shift_eV": "the zero", "Ga 2p binding energy from the valence edge of amorphous InGaZn₄O₇, less that of gaseous GaCl₃ from the vacuum, eV": {"HSE06": -11.01, "r²SCAN": -10.28, "PBEsol": -10.06}, "standard_deviation_of_their_initial_state_shifts_in_PBEsol_eV": 0.23, "slope_of_the_layer's_initial_state_shifts_along_z_in_PBEsol_eV_per_nm": -0.35, "part of the line that is screening by the other layers, in the continuum model, eV": 0.04}, {"line": "O 1s", "layer": "amorphous InGaZn₄O₇", "inner_atoms": 42, "of_which_a_hole_counts_in_the_mean": 3, "shift_eV": "the zero", "O 1s binding energy from the valence edge of amorphous InGaZn₄O₇, eV": {"HSE06": 527.95, "r²SCAN": 528.76, "PBEsol": 529.07}, "standard_deviation_of_their_initial_state_shifts_in_PBEsol_eV": 0.35, "slope_of_the_layer's_initial_state_shifts_along_z_in_PBEsol_eV_per_nm": -0.35, "part of the line that is screening by the other layers, in the continuum model, eV": 0.03}, {"line": "Al 2p", "layer": "amorphous Al₂O₃", "inner_atoms": 26, "of_which_a_hole_counts_in_the_mean": 3, "shift_eV": "the zero", "Al 2p binding energy on a scale that puts the mean O 1s line of the amorphous Al₂O₃ at 531 eV, eV": {"HSE06": 74.61, "r²SCAN": 74.56, "PBEsol": 74.47}, "standard_deviation_of_their_initial_state_shifts_in_PBEsol_eV": 0.28, "part of the line that is screening by the other layers, in the continuum model, eV": -0.05}, {"line": "O 1s", "layer": "amorphous Al₂O₃", "inner_atoms": 34, "of_which_a_hole_counts_in_the_mean": 3, "shift_eV": "the zero", "standard_deviation_of_their_initial_state_shifts_in_PBEsol_eV": 0.35, "part of the line that is screening by the other layers, in the continuum model, eV": -0.05}], "the_same_atoms_in_the_clean_stack": [{"atom": "Al185", "place": "0.7 Å into the amorphous InGaZn₄O₇ from interface 1", "bonds_angstrom": {"O203": 1.7, "O197": 1.735, "O116": 1.803, "O248": 1.891}, "iao_charge": 1.28, "parts_of_PBEsol's_shift_eV": {"initial_state": 0.06, "final_state": -0.24}}, {"atom": "Ga5", "place": "2.7 Å into the amorphous InGaZn₄O₇ from interface 1", "bonds_angstrom": {"O74": 1.83, "O143": 1.845, "O259": 1.861, "O248": 1.943}, "iao_charge": 1.02, "Ga 2p shift, eV": {"HSE06": 0.28, "r²SCAN": 0.3, "PBEsol": 0.31}, "parts_of_PBEsol's_shift_eV": {"initial_state": 0.28, "final_state": 0.03}}, {"atom": "O215", "place": "0.2 Å into the amorphous Al₂O₃ from interface 1", "bonds_angstrom": {"Al168": 1.88, "Ga4": 1.904, "Zn52": 2.008, "Zn34": 2.06}, "iao_charge": -1.01, "parts_of_PBEsol's_shift_eV": {"initial_state": 1.17, "final_state": -0.78}}], "with_the_defect": [{"charge": "+2", "net_spin_moment_mu_B": 1, "hirshfeld_spins_in_dft's_HSE06": {"O203": 0.27, "N274": 0.6}, "place": "0.6 Å into the amorphous InGaZn₄O₇ from interface 1", "new_bonds_angstrom": {"Ga4–N274": 1.93, "Ga5–O112": 1.9, "Zn34–N274": 1.96, "O122–Al185": 1.8, "O203–N274": 1.31}, "broken_bonds_angstrom": {"Ga9–O104": 2.63, "In13–O112": 3.2, "Zn24–O203": 5.13, "Zn34–O203": 3.08, "Zn43–O89": 2.65, "Zn64–O90": 2.67, "Al168–O222": 2.84}, "atoms_with_a_hole": [{"atom": "N274", "which": "added", "place": "0.6 Å into the amorphous InGaZn₄O₇ from interface 1", "bonds_angstrom": {"O203": 1.308, "Ga4": 1.928, "Zn34": 1.965}, "bond_angles_degrees": [100, 121, 139]}, {"atom": "Al185", "which": "2.7 Å from the defect's centre", "place": "1.4 Å into the amorphous InGaZn₄O₇ from interface 1", "bonds_angstrom": {"O197": 1.7, "O203": 1.774, "O116": 1.778, "O122": 1.801}, "Al 2p shift, eV": {"HSE06": 0.48, "PBEsol": 0.42}, "parts_of_PBEsol's_shift_eV": {"initial_state": 0.77, "final_state": -0.35}, "change_eV": {"HSE06": 0.66, "r²SCAN": 0.61, "PBEsol": 0.6}, "parts_of_PBEsol's_change_eV": {"initial_state": 0.71, "final_state": -0.11}}, {"atom": "Ga5", "which": "3.2 Å from the defect's centre", "place": "3.5 Å into the amorphous InGaZn₄O₇ from interface 1", "bonds_angstrom": {"O143": 1.824, "O259": 1.841, "O74": 1.872, "O112": 1.902}, "iao_charge": 0.97, "Ga 2p shift, eV": {"HSE06": 0.59, "r²SCAN": 0.58, "PBEsol": 0.56}, "parts_of_PBEsol's_shift_eV": {"initial_state": 0.61, "final_state": -0.05}, "change_eV": {"HSE06": 0.31, "r²SCAN": 0.28, "PBEsol": 0.26}, "parts_of_PBEsol's_change_eV": {"initial_state": 0.34, "final_state": -0.08}}, {"atom": "O215", "which": "2.6 Å from the defect's centre", "place": "0.4 Å into the amorphous Al₂O₃ from interface 1", "bonds_angstrom": {"Al168": 1.799, "Ga4": 1.903, "Zn52": 2.012, "Zn34": 2.188}, "iao_charge": -1.03, "O 1s shift, eV": {"HSE06": 0.76, "r²SCAN": 0.68, "PBEsol": 0.67}, "parts_of_PBEsol's_shift_eV": {"initial_state": 1.38, "final_state": -0.71}, "change_eV": {"HSE06": 0.33, "r²SCAN": 0.31, "PBEsol": 0.28}, "parts_of_PBEsol's_change_eV": {"final_state": 0.06}}], "near_atoms_angstrom": {"N274": [0.0, 0.0, 0.0], "O203": [0.05, -1.13, -0.66], "Ga4": [1.6, 0.77, 0.75], "Zn34": [-1.31, 1.38, 0.49], "O215": [0.59, 2.36, 1.0], "Al185": [-1.31, -2.27, -0.75], "O114": [1.61, -2.19, 1.22], "O259": [0.97, 2.14, -1.9], "O222": [-1.49, 1.06, 2.44], "O77": [2.93, 0.91, -0.52], "Ga5": [1.32, -2.86], "O115": [2.23, 0.13, 2.37], "O143": [-2.03, 1.5, -2.12], "O197": [-2.63, -1.49, -1.48], "O116": [-1.48, -2.92, 0.9], "Al180": [0.12, -2.98, 1.84], "O213": [-1.67, 3.11]}, "PBEsol's initial-state changes of the near atoms' lines, with no hole, eV": {"O203 1s": 3.1, "Ga4 2p": 0.05, "Zn34 2p": 1.0, "Al185 2p": 0.71, "O259 1s": 0.45, "O222 1s": 0.12, "O77 1s": 0.49, "Ga5 2p": 0.34, "O115 1s": 0.32, "O143 1s": 0.63, "O197 1s": 0.33, "O116 1s": 0.42, "Al180 2p": 0.36, "O213 1s": 0.35}}, {"charge": "−1", "net_spin_moment_mu_B": 0, "Fermi levels at which our DFT code's HSE06 has it lowest of the charges that stayed at the defect, in eV over the valence edge of amorphous InGaZn₄O₇ where that layer comes nearest, in a gap of 2.47 eV": [1.28, 2.47], "place": "0.9 Å into the amorphous InGaZn₄O₇ from interface 1", "new_bonds_angstrom": {"Ga4–N274": 1.9, "Ga5–N274": 1.9, "Zn34–N274": 2.05, "Al185–N274": 1.9}, "atoms_with_a_hole": [{"atom": "N274", "which": "added", "place": "0.9 Å into the amorphous InGaZn₄O₇ from interface 1", "bonds_angstrom": {"Ga5": 1.899, "Al185": 1.902, "Ga4": 1.903, "Zn34": 2.055}, "iao_charge": -1.09, "N 1s binding energy from the valence edge of amorphous InGaZn₄O₇, eV": {"HSE06": 393.96, "r²SCAN": 394.7, "PBEsol": 395.18}}, {"atom": "Al185", "which": "bonded to the added N", "place": "0.6 Å into the amorphous InGaZn₄O₇ from interface 1", "bonds_angstrom": {"O203": 1.716, "O197": 1.753, "O116": 1.82, "N274": 1.902}, "iao_charge": 1.2, "Al 2p shift, eV": {"HSE06": -1.22, "r²SCAN": -1.22, "PBEsol": -1.11}, "parts_of_PBEsol's_shift_eV": {"initial_state": -0.78, "final_state": -0.33}, "change_eV": {"HSE06": -1.04, "r²SCAN": -1.0, "PBEsol": -0.93}, "parts_of_PBEsol's_change_eV": {"initial_state": -0.83, "final_state": -0.1}}, {"atom": "Ga5", "which": "bonded to the added N", "place": "2.6 Å into the amorphous InGaZn₄O₇ from interface 1", "bonds_angstrom": {"O74": 1.873, "O143": 1.883, "N274": 1.899, "O259": 1.908}, "iao_charge": 0.94, "Ga 2p shift, eV": {"HSE06": -0.64, "r²SCAN": -0.58, "PBEsol": -0.5}, "parts_of_PBEsol's_shift_eV": {"final_state": -0.11}, "change_eV": {"HSE06": -0.93, "r²SCAN": -0.88, "PBEsol": -0.81}, "parts_of_PBEsol's_change_eV": {"initial_state": -0.66, "final_state": -0.15}}, {"atom": "O215", "which": "2.8 Å from the defect's centre", "place": "0.3 Å into the amorphous Al₂O₃ from interface 1", "bonds_angstrom": {"Al168": 1.809, "Ga4": 1.922, "Zn52": 1.956, "Zn34": 2.263}, "iao_charge": -1.03, "O 1s shift, eV": {"HSE06": -0.55, "r²SCAN": -0.58, "PBEsol": -0.51}, "parts_of_PBEsol's_shift_eV": {"initial_state": 0.21, "final_state": -0.72}, "change_eV": {"HSE06": -0.99, "r²SCAN": -0.95, "PBEsol": -0.91}, "parts_of_PBEsol's_change_eV": {"initial_state": -0.96, "final_state": 0.05}}], "near_atoms_angstrom": {"N274": [0.0, 0.0, 0.0], "Ga5": [-0.15, 0.74, -1.74], "Al185": [-1.48, -1.16, 0.24], "Ga4": [1.53, 0.7, 0.89], "Zn34": [-1.22, 1.39, 0.9], "O203": [-2.53, -0.15, 1.15], "O215": [0.77, 2.44, 1.18], "O197": [-2.15, -1.42, -1.36], "O143": [-1.89, 1.45, -1.9], "O114": [1.73, -2.12, 1.42], "O259": [1.06, 2.21, -1.9], "O77": [2.96, 0.98, -0.3], "O116": [-1.32, -2.74, 1.13], "O74": [0.14, -0.31, -3.27], "O115": [2.28, 2.56], "O222": [-0.94, 1.53, 2.93], "O81": [1.66, -2.41, -1.91]}, "PBEsol's initial-state changes of the near atoms' lines, with no hole, eV": {"Ga5 2p": -0.66, "Al185 2p": -0.83, "Ga4 2p": -0.78, "Zn34 2p": -0.49, "O203 1s": -0.63, "O215 1s": -0.96, "O197 1s": -0.4, "O143 1s": -0.53, "O114 1s": -0.35, "O259 1s": -0.42, "O77 1s": -0.33, "O74 1s": -0.33, "O115 1s": -0.45, "O222 1s": -0.21, "O81 1s": -0.14}}], "agreement_of_the_functionals_on_the_changes": {"margin": 0.1, "all methods": {"on_each_atom's_sign": {"agree": 6, "disagree": 0}, "on_each_pair's_order": {"agree": 12, "disagree": 0, "too_close_to_tell": 3}}, "r²SCAN against HSE06": {"on_each_atom's_sign": {"agree": 6, "disagree": 0}, "on_each_pair's_order": {"agree": 12, "disagree": 0, "too_close_to_tell": 3}, "mean_difference": 0.005, "mean_absolute_difference_as_percent_of_the_mean_size": 5.4, "mean_absolute_difference_in_changes_between_atoms_as_percent_of_their_mean_size": 5.6}, "PBEsol against HSE06": {"on_each_atom's_sign": {"agree": 6, "disagree": 0}, "on_each_pair's_order": {"agree": 12, "disagree": 0, "too_close_to_tell": 3}, "mean_difference": 0.025, "mean_absolute_difference_as_percent_of_the_mean_size": 11.0, "mean_absolute_difference_in_changes_between_atoms_as_percent_of_their_mean_size": 11.0}}, "median minutes for one hole on 32 CPUs, with each functional starting from the last one's orbitals": {"PBEsol": 7.6, "r²SCAN": 5.3, "HSE06": 50.0}, "run_times": ["single points of the ground state in VASP, in PBEsol, then r²SCAN, then HSE06, 3 runs (273 atoms): 5,150 to 8,293 s each on 32 vCPUs (AMD EPYC, Intel Xeon).", "single points with a core hole in VASP, in PBEsol, then r²SCAN, then HSE06, 22 runs (273 atoms): 2,800 to 12,231 s each on 32 vCPUs (AMD EPYC, Intel Xeon).", "single points with a core hole in VASP, in PBEsol, then r²SCAN (273 atoms): 2,264 s on 32 vCPUs (Intel Xeon)."]}